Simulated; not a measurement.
{"material": "amorphous Al₇₂Zr₂₈ oxide", "nominal_atomic_percent": {"Al": 27.27, "O": 62.12, "Zr": 10.61}, "how_its_cells_were_made": "The learned potential PET-MAD-S 1.6 cooled 6 melts of about 102 atoms (starting temperature 3500 to 4200 K) at 76 to 93 K/ps, with its pressure corrected to DFT's, to 45% of their starting temperature, and then to 300 K in a few ps. VASP, in r²SCAN+rVV10 without spin, then relaxed each glass's atoms and volume at 0 K. Springs kept the hot anions from pairing. So fast a quench leaves more disorder than a real glass has, and the composition may really crystallise or unmix.", "cell": "Number 2 of 6. One cell's values scatter about the glass's.", "atoms_in_the_cell": {"Al": 28, "O": 64, "Zr": 11}, "structure": {"method": "A learned potential's quench, last relaxed in r²SCAN+rVV10 by our DFT code.", "cubic_cell_side_angstrom": 10.544, "positions_angstrom": {"Al": [[1.23, 6.0, 10.22], [7.23, 7.07, 1.85], [10.12, 0.49, 4.57], [9.18, 5.55, 8.22], [7.76, 2.81, 8.02], [7.4, 0.55, 10.11], [4.86, 8.82, 5.61], [5.98, 5.09, 8.76], [2.47, 6.95, 2.22], [4.42, 5.6, 6.17], [10.08, 5.58, 1.79], [8.56, 10.54, 7.2], [3.95, 2.35, 6.17], [5.11, 10.39, 2.76], [9.42, 3.43, 10.54], [5.27, 2.74, 10.08], [2.6, 1.07, 9.03], [6.73, 6.43, 4.89], [7.48, 9.4, 4.24], [0.49, 0.25, 0.04], [1.47, 4.37, 3.73], [4.19, 4.87, 1.05], [2.05, 10.23, 2.93], [3.81, 2.53, 2.78], [4.98, 0.12, 8.14], [6.0, 4.43, 3.61], [9.22, 7.11, 5.54], [4.86, 8.01, 0.56]], "O": [[4.6, 4.22, 2.67], [5.54, 9.1, 7.19], [9.62, 6.99, 7.2], [6.48, 1.01, 3.03], [1.93, 5.58, 8.53], [10.08, 6.42, 9.53], [8.14, 1.15, 8.52], [10.1, 0.25, 6.36], [2.46, 8.49, 3.09], [7.99, 2.75, 6.27], [10.33, 4.75, 3.32], [3.53, 0.71, 2.86], [9.99, 9.28, 10.41], [8.74, 3.89, 9.02], [8.4, 5.58, 5.18], [3.97, 2.79, 0.89], [4.36, 1.55, 9.11], [1.29, 8.37, 7.1], [7.28, 3.25, 3.75], [9.48, 2.0, 3.91], [0.01, 7.59, 4.58], [5.27, 1.26, 6.67], [2.1, 3.11, 2.69], [0.87, 0.1, 8.71], [8.4, 9.05, 8.14], [10.12, 4.44, 7.06], [6.16, 3.38, 8.39], [3.62, 4.01, 6.59], [6.75, 2.02, 0.27], [10.27, 1.93, 0.35], [7.68, 7.93, 5.23], [4.89, 6.12, 7.83], [5.1, 7.13, 5.29], [5.63, 9.69, 4.32], [2.58, 4.9, 0.39], [1.05, 3.69, 5.27], [7.61, 0.08, 5.67], [8.48, 3.81, 1.42], [5.83, 4.86, 5.32], [9.13, 9.92, 3.69], [8.95, 6.9, 1.67], [3.25, 10.12, 8.12], [4.03, 6.69, 1.42], [7.39, 8.65, 2.59], [2.33, 5.92, 3.68], [0.95, 6.67, 1.42], [2.79, 6.38, 6.28], [1.28, 0.06, 4.51], [2.42, 1.74, 6.78], [6.62, 6.02, 3.11], [0.61, 10.22, 1.87], [8.3, 0.18, 1.06], [6.21, 10.06, 9.38], [0.2, 4.49, 0.44], [4.58, 2.42, 4.5], [1.83, 2.82, 9.01], [7.41, 6.11, 8.42], [3.16, 9.18, 5.64], [4.82, 9.44, 1.42], [4.5, 8.01, 9.41], [5.39, 4.62, 10.35], [6.54, 7.43, 0.26], [1.73, 7.74, 9.68], [2.14, 0.94, 0.21]], "Zr": [[6.54, 8.07, 8.66], [1.65, 3.99, 7.32], [9.37, 9.05, 1.81], [6.55, 1.71, 5.07], [1.92, 7.62, 4.97], [1.8, 2.97, 0.55], [8.12, 2.01, 2.18], [9.44, 3.84, 5.12], [1.68, 10.39, 6.68], [10.41, 8.26, 8.67], [2.99, 7.43, 8.18]]}}, "density": {"method": "The volume that VASP's r²SCAN+rVV10 gave after the learned potential's quench.", "known_error": "It was 4% from the measured density (root mean square) in 45 oxide glasses and dense films.", "g_per_cm3": 3.94}, "thermal_conductivity": {"method": "Calculated by the harmonic theory of Allen and Feldman, in r²SCAN+rVV10 without spin, by our plane-wave PAW DFT code. That relaxed the cell's atoms again at its volume, to 0.003 eV/Å, and found its force constants by perturbation theory, at 500 eV and Γ. They were interpolated to 4×4×4 wavevectors, with the long-ranged forces of the Born charges. A mode's diffusivity sums its couplings to the others by the heat flux, and we gave that sum's delta function a Gaussian's standard deviation of 1.4 meV, which is four spacings of the lower half of the modes. The modes have Bose–Einstein statistics, and the structure is frozen at every temperature. Anharmonicity, the long free paths of sound waves, any electrons' heat and a film's interfaces are left out.", "known_error": "It usually reads low, and it failed its check on films. For about 55 bulk oxide glasses at room temperature, it gave a median 0.8 of the measured value, and 0.65 to 1.1 for eight in ten. About a quarter of those were measured as diffusivities, which we multiplied by our own heat capacities. For 19 oxide and nitride films the median was 0.8 too, but that range was 0.5 to 1.6, and it predicted the changes between one laboratory's films no better than assuming none. In–Zn and In–Ga–Zn oxides read 0.45 to 0.75, and no oxide of Hf or Zr could be checked. Other temperatures are nearly unchecked, and the cold values can be much lower still, as Si₃N₄'s was at 100 K.", "at_300_k_w_per_m_k": 1.2, "along_x_y_and_z_at_300_k_w_per_m_k": [1.17, 1.25, 1.19], "by_temperature_w_per_m_k": {"100 K": 0.492, "150 K": 0.752, "200 K": 0.95, "250 K": 1.1, "300 K": 1.2, "400 K": 1.34, "500 K": 1.42, "600 K": 1.47}}, "dielectric_response": {"method": "Perturbation theory in r²SCAN+rVV10 by our DFT code, on a shifted 2×2×2 mesh, with the ions' part from the harmonic modes at Γ. One soft mode can dominate that part in a cell.", "known_error": "These weren't themselves checked against measurements. In 356 oxide cells both constants were a median 2% above those of a method in VASP, whose static constant erred by about 25% against measured oxides. That one was 1.6 to 1.8 times too high for five of nine films with much La or Zr, and only 0.4 to 0.6 of the four highest measured constants, those of Nb₂O₅, SrTa₂O₆, LaLuO₃ and a bismuth borate.", "electronic_dielectric_constant": 3.4, "static_dielectric_constant": 12.6, "mean_born_charges_e": {"Al": 2.85, "O": -2.05, "Zr": 4.7}}, "run_times": ["r²SCAN+rVV10 relaxation, perturbation theory with a field and Allen–Feldman sums in our DFT code (103 atoms): 448 s on 16 vCPUs (AMD EPYC)."]}